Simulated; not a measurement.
{"formula": "Ba3Sr3InGa2", "space_group": "P-62m", "property": "relaxed structure and formation energy", "method": {"name": "r²SCAN", "program": "dft", "known_error": "On alloys and other crystals with few anions or none in our tests, it missed measured formation enthalpies by 0.05 eV per atom and volumes by 1.5% on average. Its competing phases and elements may have used any of our builds. Put on one zero, their energies agreed within 0.13 meV per atom in nine of ten, but about one magnetic run in fifty ended in another state."}, "notes": ["A learned potential took the relaxation's first steps, and DFT finished it. No distortion of lower symmetry was looked for, except any that an order of spins or orbitals brings, so the crystal may be unstable against one.", "The hull is built from a list of measured and predicted phases of these elements, in the same method. Most of those were relaxed by a learned potential and then loosely by DFT, which in a few left the potential's cell as it was.", "The states at the Fermi level are averaged over about 0.1 eV.", "Our list of phases has no other structure of this formula, so none was compared."], "caution": "Some of these results are doubtful; see the notes after them.", "structure": {"cell": {"a": 8.652, "c": 5.638}, "sites": [["Ba", "3f", 0.4169, 0, 0], ["Sr", "3g", 0.7373, 0, 0.5], ["In", "1a", 0, 0, 0], ["Ga", "2d", "1/3", "2/3", 0.5]], "relaxed_in": "r²SCAN", "before_relaxation": {"source": "a calculated one from the Alexandria database", "space_group": "P-62m", "cell": {"a": 8.694, "c": 5.636}, "sites": [["Ba", "3f", 0.4169, 0, 0], ["Sr", "3g", 0.7395, 0, 0.5], ["In", "1a", 0, 0, 0], ["Ga", "2d", "1/3", "2/3", 0.5]]}}, "values": {"formation_energy_eV_per_atom": -0.345, "energy_above_hull_meV_per_atom": 41, "cohesive_energy_eV_per_atom": 2.52, "band_gap_eV": 0.0, "states_at_fermi_level_per_eV_per_atom": 0.5, "unenhanced_sommerfeld_coefficient_mJ_per_K2_per_mol_of_atoms": 1.18, "density_g_per_cm3": 4.22, "volume_Å3_per_atom": 40.61, "magnetic_order": "antiferromagnetic", "kind_of_order_is_decided_in_this_method": true, "net_moment_μB_per_formula_unit": 0.0, "dimensions_of_bonding": 3, "is_polar": false, "nearest_neighbours_Å": {"Sr–Ga": 3.23, "Ba–In": 3.61}, "neighbours": {"Ba": "1 In at 3.61 Å, 4 Ga at 3.83 Å, 6 Sr (2 at 3.95 and 4 at 4.23 Å) and 4 Ba at 4.50 Å", "Sr": "2 Ga at 3.23 Å (101° apart), 2 In at 3.62 Å, 2 Sr at 3.94 Å and 6 Ba (2 at 3.95 and 4 at 4.23 Å) [distorted cuboctahedron]", "In": "3 Ba at 3.61 Å and 6 Sr at 3.62 Å", "Ga": "3 Sr at 3.23 Å and 6 Ba at 3.83 Å"}, "lowest_mixture_of_other_formulas": [{"formula": "Sr8Ga7", "space_group": "P2_13", "share_of_atoms": 0.476, "formation_energy_eV_per_atom": -0.481, "structure_is_from": "the Materials Project"}, {"formula": "Ba28In11", "space_group": "Imm2", "share_of_atoms": 0.394, "formation_energy_eV_per_atom": -0.395, "structure_is_by_analogy": true}, {"formula": "BaSr17", "space_group": "C2/m", "share_of_atoms": 0.076, "formation_energy_eV_per_atom": -0.006, "structure_is_by_analogy": true}, {"formula": "Ba13Sr2", "space_group": "P-1", "share_of_atoms": 0.053, "formation_energy_eV_per_atom": -0.022, "structure_is_from": "Alexandria"}], "energy_above_that_mixture_meV_per_atom": 41}, "notes_on_the_results": {"notes": ["The formation energy is relative to bcc Ba, fcc Sr (ferromagnetic in r²SCAN, unlike the real metal; the moments lower that metal by about 8 meV per Sr atom), tetragonal In and α-Ga.", "Only some starts reach its moments, and DFT often gives such a metal moments that the real one lacks, so this one's may not be real.", "In its magnetic order, a distortion strains the crystal by up to 2.0% and shifts atoms by up to 0.08 Å, which is averaged out in the structure that is given."]}, "run_times": {"relaxation_and_ground_state": ["The learned potential PET-MAD, first guess at the structure, which DFT may not use (9 atoms): 10 s on 4 vCPUs (AMD EPYC).", "r²SCAN single point, 7 runs: from 11 s (9 atoms, 112 k-points, light settings) to 51 s (9 atoms, 112 k-points, spin-polarised, light settings) on 4 vCPUs (AMD EPYC), summing to 3.2 min.", "r²SCAN single point, 6 runs (18 atoms, spin-polarised, light settings): from 14 s (4×4×4 k-mesh) to 27 s (56 k-points) on 16 vCPUs (AMD EPYC), summing to 2.0 min.", "r²SCAN relaxation, 5 runs: from 13 s (9 atoms, 324 k-points, 2 steps) to 71 s (18 atoms, 60 k-points, spin-polarised, 6 steps) on 16 vCPUs (AMD EPYC), summing to 4.0 min.", "r²SCAN single point with band energies (18 atoms, 120 k-points, bands at 84 k-points, spin-polarised): 2.1 min on 16 vCPUs (AMD EPYC).", "Together these used 2.4 vCPU-hours."]}}